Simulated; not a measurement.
{"formula": "YOF", "space_group": "R-3m", "property": "a dopant's or impurity's charge states, levels and formation energy", "of": {"defect": "interstitial Mo"}, "series": ["Guests between the atoms in YOF (R-3m)", "Mo between the atoms in different crystals"], "results": {"r²SCAN": {"method": {"name": "r²SCAN supercell at one k-point, searched from several starting structures in PBEsol, corrected for its size, and set against HSE06's band edges, with the energies of the states that are stable or nearly so from a larger supercell of 132 atoms", "program": "VASP 6.6.1 for the supercells and the alignment of the band edges, and our DFT code for the host's permittivities, gap in HSE06 and competing phases, with our own scripts for the search, the relaxations and the size correction", "known_error": "As it's run here, against 10 measured levels of interstitials (all in Si or Ge), this method was 0.08 eV off on average, or 7% of the gap (18% at worst), where guessing mid-gap is 27% off. Any that it didn't find in the gap (2) count as at its edge. That passed our mark. As it's run here, against 33 measured levels of 4d and 5d metals on a site (21 in Si or Ge), this method was 0.18 eV off on average, or 14% of the gap (35% at worst), and mostly too high, where guessing mid-gap is 26% off. Any that it didn't find in the gap (5) count as at its edge. That passed our mark. The tests of the method as it's run here weren't blind: the calculation, and our rules for which values count, were refined after results on those cases had been seen, though nothing was fitted to them. Formation energies were checked only for 8 interstitial 3d metals in Si, and were 0.43 eV (16%) from measured ones on average, and mostly too low.", "formation_energies": "They are VASP's, all lowered by 0.12 eV, which is our DFT code's difference from it on single points at a charge of +2, each with its own elements. That is because VASP's PAW files here are lighter. At a charge of +6 the shifted energy still lies about 0.13 eV above our DFT code's."}, "values": {"host_band_gap_in_HSE06_eV": 6.64, "stable_charges": null, "transition_levels": [{"charges": "+6/+5", "above_valence_band_eV": null, "below_conduction_band_eV": null}, {"charges": "+5/+4", "above_valence_band_eV": null, "below_conduction_band_eV": null}, {"charges": "+4/+3", "above_valence_band_eV": 1.89, "below_conduction_band_eV": 4.75}, {"charges": "+3/+2", "above_valence_band_eV": 2.21, "below_conduction_band_eV": 4.43}, {"charges": "+2/+1", "above_valence_band_eV": 4.01, "below_conduction_band_eV": 2.63}, {"charges": "+1/0", "above_valence_band_eV": 5.44, "below_conduction_band_eV": 1.2}], "formation_energy_with_fermi_level_at_valence_band_top_eV": {"+6": null, "+5": null, "+4": -6.45, "+3": -4.57, "+2": -2.35, "+1": 1.65, "0": 7.09}, "formation_energy_with_fermi_level_in_mid_gap_eV": 4.28, "growth_for_these_energies": {"favours_the_defect": "most", "chemical_potentials_from_elements_at_0_K_eV": {"Mo": 0.0}, "in_equilibrium_with": ["elemental Mo"]}, "unpaired_electrons": {"+6": 0, "+5": 1, "+4": 2, "+3": 1, "+2": 0, "+1": 1, "0": 0}}, "bader_charges": {"method": "Bader's partition of r²SCAN's density in our DFT code, on VASP's structures and spins, in units of e. They are usually much smaller than formal charges.", "by_the_cell's_charge": {"+6": {"guest": 2.8, "nearest_neighbours": [{"element": "O", "count": 6, "mean_charge": -1.22, "in_the_perfect_crystal": -1.44}]}, "+5": {"guest": 2.47, "nearest_neighbours": [{"element": "O", "count": 6, "mean_charge": -1.28, "in_the_perfect_crystal": -1.44}]}, "+4": {"guest": 2.15, "nearest_neighbours": [{"element": "O", "count": 6, "mean_charge": -1.33, "in_the_perfect_crystal": -1.44}, {"element": "F", "count": 1, "mean_charge": -0.78, "in_the_perfect_crystal": -0.85}]}, "+3": {"guest": 1.78, "nearest_neighbours": [{"element": "O", "count": 6, "mean_charge": -1.37, "in_the_perfect_crystal": -1.44}, {"element": "F", "count": 2, "mean_charge": -0.81, "in_the_perfect_crystal": -0.85}]}, "+2": {"guest": 1.4, "nearest_neighbours": [{"element": "O", "count": 6, "mean_charge": -1.39, "in_the_perfect_crystal": -1.44}, {"element": "F", "count": 2, "mean_charge": -0.81, "in_the_perfect_crystal": -0.85}]}, "+1": {"guest": 1.01, "nearest_neighbours": [{"element": "O", "count": 6, "mean_charge": -1.4, "in_the_perfect_crystal": -1.44}, {"element": "F", "count": 2, "mean_charge": -0.84, "in_the_perfect_crystal": -0.85}]}, "0": {"guest": 0.62, "nearest_neighbours": [{"element": "Y", "count": 6, "mean_charge": 2.17, "in_the_perfect_crystal": 2.29}, {"element": "O", "count": 6, "mean_charge": -1.41, "in_the_perfect_crystal": -1.44}]}}}, "second_code": {"method": "Our DFT code repeated the stable states in r²SCAN as single points on VASP's structures and spins, with its own PAW files and its own energies of the elements. It then searched each for a lower electronic state, with the spin free and the atoms held. The structures, the band edges, any change in a larger supercell and any hydrogen-like estimate are taken from the first calculation, so those aren't checked.", "levels_above_valence_band": {"(+4/+3)": {"VASP_eV": 1.89, "dft_eV": 1.93, "difference_as_percent_of_the_gap": 0.6}, "(+3/+2)": {"VASP_eV": 2.21, "dft_eV": 2.24, "difference_as_percent_of_the_gap": 0.5}, "(+2/+1)": {"VASP_eV": 4.01, "dft_eV": 4.0, "difference_as_percent_of_the_gap": -0.1}, "(+1/0)": {"VASP_eV": 5.44, "dft_eV": 5.44, "difference_as_percent_of_the_gap": 0.0}}, "formation_energy_from_the_elements_in_mid_gap": {"VASP_eV": 4.41, "dft_eV": 4.28, "difference_as_percent": -2.8}, "search_by_charge": {"+6": "It found no state more than 0.05 eV lower.", "+5": "It found no state more than 0.05 eV lower.", "+4": "It found no state more than 0.05 eV lower.", "+3": "It found no state more than 0.05 eV lower.", "+2": "It found no state more than 0.05 eV lower.", "+1": "It found no state more than 0.05 eV lower.", "0": "It found no state more than 0.05 eV lower."}}, "g0w0": {"method": "Our DFT code ran G₀W₀ from r²SCAN, without spin–orbit coupling, on the host's own cell, with a k-mesh of 8×8×4, and on the defect's closed shells, with the supercell's 66 sites and one k-point. A closed shell's quasiparticle gives the level with the atoms held, and our own code corrects that for the cell's size, taking its charge as a point. VASP's energy of the relaxation that follows is added where an electron leaves, and subtracted where one arrives. A level that takes several electrons at once is the mean of its steps. These levels weren't converged in the cell's size or checked against measurements, and a d or f level can depend strongly on the functional from which G₀W₀ starts.", "host's_gap_eV": 7.62, "levels": {"(+3/+2)": {"r²SCAN's_level_as_percent_of_HSE06's_gap": 33, "G₀W₀'s_level_above_its_valence_band_eV": 2.62, "as_percent_of_its_gap": 34, "steps": [{"from_charge": 2, "to_charge": 3, "G₀W₀'s_level_with_the_atoms_held_eV": 1.54, "r²SCAN's_relaxation_energy_eV": 0.94, "change_in_a_larger_supercell_eV": 0.15}]}, "(+2/+1)": {"r²SCAN's_level_as_percent_of_HSE06's_gap": 60, "G₀W₀'s_level_above_its_valence_band_eV": 4.35, "as_percent_of_its_gap": 57, "steps": [{"from_charge": 2, "to_charge": 1, "G₀W₀'s_level_with_the_atoms_held_eV": 5.84, "r²SCAN's_relaxation_energy_eV": 1.6, "change_in_a_larger_supercell_eV": 0.12}]}, "(+1/0)": {"r²SCAN's_level_as_percent_of_HSE06's_gap": 82, "G₀W₀'s_level_above_its_valence_band_eV": 5.88, "as_percent_of_its_gap": 77, "steps": [{"from_charge": 0, "to_charge": 1, "G₀W₀'s_level_with_the_atoms_held_eV": 4.82, "r²SCAN's_relaxation_energy_eV": 1.02, "change_in_a_larger_supercell_eV": 0.03}]}}}}, "HSE06": {"method": {"name": "HSE06 supercell at one k-point, with the atoms relaxed from where r²SCAN left them after a search in PBEsol, and corrected for its size, with r²SCAN's changes of energy in a larger supercell of 132 atoms", "program": "Our DFT code, after the semilocal runs in VASP 6.6.1, with our own scripts for the search, the relaxations and the size correction", "known_error": "As it's run here, against 9 measured levels of interstitials (all in Si or Ge), this method was 0.13 eV off on average, or 12% of the gap (28% at worst), where guessing mid-gap is 26% off. Any that it didn't find in the gap (2) count as at its edge. That missed our pass mark, since it lacked over a fifth of the levels. It gave no value for 1 more. As it's run here, against 33 measured levels of 4d and 5d metals on a site (21 in Si or Ge), this method was 0.12 eV off on average, or 10% of the gap (32% at worst), and mostly too high, where guessing mid-gap is 26% off. Any that it didn't find in the gap (6) count as at its edge. That passed our mark. The tests of the method as it's run here weren't blind: the calculation, and our rules for which values count, were refined after results on those cases had been seen, though nothing was fitted to them."}, "values": {"host_band_gap_eV": 6.64, "stable_charges": null, "transition_levels": [{"charges": "+6/+5", "above_valence_band_eV": null, "below_conduction_band_eV": null}, {"charges": "+5/+4", "above_valence_band_eV": null, "below_conduction_band_eV": null}, {"charges": "+4/+3", "below_conduction_band_eV": 4.72}, {"charges": "+3/+2", "above_valence_band_eV": 2.24, "below_conduction_band_eV": 4.4}, {"charges": "+2/+1", "above_valence_band_eV": 4.15, "below_conduction_band_eV": 2.49}, {"charges": "+1/0", "above_valence_band_eV": 5.5, "below_conduction_band_eV": 1.14}], "capture_of_a_carrier": {"charge_before": 1, "captures": "hole", "zero_phonon_line_eV": 4.15, "relaxation_energy_eV": 1.24, "mean_phonon_energy_meV": 48, "huang_rhys_factor": 25.8, "classical_barrier_to_nonradiative_capture_eV": 1.69, "emission_peak_if_radiative_eV": 2.9, "emission_width_at_300_K_eV": 0.67}}}, "DD-RSH-CAM": {"method": {"name": "DD-RSH-CAM supercell at one k-point, with the atoms relaxed from where r²SCAN left them after a search in PBEsol, and corrected for its size, with r²SCAN's changes of energy in a larger supercell of 132 atoms", "program": "Our DFT code, after the semilocal runs in VASP 6.6.1, with our own scripts for the search, the relaxations and the size correction", "known_error": "As it's run here, against 9 measured levels of interstitials (all in Si or Ge), this method was 0.23 eV off on average, or 20% of the gap (54% at worst), and mostly too high, where guessing mid-gap is 26% off. Any that it didn't find in the gap (2) count as at its edge. That missed our pass mark, since it lacked over a fifth of the levels. It gave no value for 1 more. As it's run here, against 31 measured levels of 4d and 5d metals on a site (21 in Si or Ge), this method was 0.17 eV off on average, or 13% of the gap (32% at worst), and mostly too high, where guessing mid-gap is 25% off. Any that it didn't find in the gap (6) count as at its edge. That passed our mark. It gave no value for 2 more. The tests of the method as it's run here weren't blind: the calculation, and our rules for which values count, were refined after results on those cases had been seen, though nothing was fitted to them."}, "values": {"host_band_gap_eV": 8.52, "stable_charges": null, "transition_levels": [{"charges": "+6/+5", "above_valence_band_eV": null, "below_conduction_band_eV": null}, {"charges": "+5/+4", "above_valence_band_eV": null, "below_conduction_band_eV": null}, {"charges": "+4/+3", "above_valence_band_eV": 3.2, "below_conduction_band_eV": 5.33}, {"charges": "+3/+2", "above_valence_band_eV": 3.45, "below_conduction_band_eV": 5.07}, {"charges": "+2/+1", "above_valence_band_eV": 5.39, "below_conduction_band_eV": 3.14}, {"charges": "+1/0", "above_valence_band_eV": 6.91, "below_conduction_band_eV": 1.61}], "capture_of_a_carrier": {"charge_before": 3, "captures": "electron", "zero_phonon_line_eV": 5.07, "relaxation_energy_eV": 1.04, "mean_phonon_energy_meV": 63, "huang_rhys_factor": 16.4, "classical_barrier_to_nonradiative_capture_eV": 3.9, "emission_peak_if_radiative_eV": 4.03, "emission_width_at_300_K_eV": 0.66}}}}, "formation_energy_from_the_elements_in_mid_gap": {"about": "The guest comes from its element at 0 K, and any atom that it replaces returns to its own, so no compound limits their chemical potentials. The Fermi level is in the middle of HSE06's gap, and each method has its own lowest charge there. The elements have r²SCAN's structures and magnetic orders in each method, but for weak moments and moves worth under 0.05 eV, and any change that r²SCAN found in a larger supercell is added in each. Unless it's noted otherwise, the r²SCAN and rev-vdW-DF2 values are VASP's, shifted by our DFT code's difference from it on single points in r²SCAN. The HSE06 value comes from the same code and supercells as its levels, with no dispersion forces. The rev-vdW-DF2 value comes from single points in VASP on r²SCAN's structures and spins, at each charge within 0.5 eV of the lowest in r²SCAN. HSE06's and rev-vdW-DF2's formation energies haven't been checked against measurements.", "r²SCAN": {"program": "VASP, shifted towards our DFT code", "charge": 2, "energy_eV": 4.28}, "HSE06": {"no_value": "It isn't settled in this method."}, "rev-vdW-DF2": {"program": "VASP, shifted towards our DFT code", "charge": 2, "energy_eV": 4.35}, "agreement": {"on_the_sign": "they agree", "spread_eV": 0.07, "spread_as_percent_of_the_mean_size": 2}}, "explaining_quantities": {"about": "These are for the first supercell, and the charges that came out stable, except those whose energy is only an estimate. Each functional relaxes from the last one's structure, and stops once it's predicted to gain under 8 meV more (16 in r²SCAN, after its first step), so distances may be a few hundredths of an Å off its own minimum, or still the last one's. One k-point can split bonds that should be equal, by as much as 6% for a soft centre in a narrow gap, and so a splitting of that size doesn't show a real distortion. A guest's move off its site may be false too. Orbitals are Kohn–Sham ones at the supercell's one k-point, which misses the band edges, and count from that functional's own valence-band top with no correction for the cell's charge, so they aren't transition levels. The nearest atoms needn't all be bonded.", "host_band_edges_on_r²SCAN's_structure_with_the_mean_potentials_aligned": {"r²SCAN": {"valence_band_top_eV": 0.0, "conduction_band_bottom_eV": 5.5}, "HSE06": {"valence_band_top_eV": -0.74, "conduction_band_bottom_eV": 5.89}}, "host_static_permittivity_in_r²SCAN_principal_values": [11.8, 12.6, 12.6], "r²SCAN": {"moments_and_shares": "within VASP's atomic spheres", "by_charge": {"+6": {"is_settled": false, "nearest_atoms_Å": {"O": [1.93, 1.93, 1.93, 1.93, 1.93]}, "largest_move_of_a_host_atom_Å": 0.59, "the_cell's_moment_μB": 0, "highest_filled_orbital": {"eV": -0.22, "percent_on_the_guest": 0}, "lowest_empty_orbital": {"eV": 1.83, "percent_on_the_guest": 69}}, "+5": {"is_settled": false, "nearest_atoms_Å": {"O": [1.9, 1.9, 2.04, 2.04, 2.05, 2.05]}, "largest_move_of_a_host_atom_Å": 0.62, "the_cell's_moment_μB": 1, "moment_on_the_guest_μB": 0.78, "highest_filled_orbital": {"eV": 0.99, "percent_on_the_guest": 65}, "lowest_empty_orbital": {"eV": 1.95, "percent_on_the_guest": 65}}, "+4": {"is_settled": false, "nearest_atoms_Å": {"O": [2.06, 2.07, 2.1, 2.1, 2.11, 2.12], "F": [2.16]}, "largest_move_of_a_host_atom_Å": 0.42, "the_cell's_moment_μB": 2, "moment_on_the_guest_μB": 1.48, "highest_filled_orbital": {"eV": 0.84, "percent_on_the_guest": 60}, "lowest_empty_orbital": {"eV": 2.64, "percent_on_the_guest": 66}}, "+3": {"is_settled": false, "nearest_atoms_Å": {"O": [2.19, 2.19, 2.19, 2.19, 2.19, 2.19], "F": [2.27, 2.27]}, "largest_move_of_a_host_atom_Å": 0.27, "the_cell's_moment_μB": 1, "moment_on_the_guest_μB": 0.77, "highest_filled_orbital": {"eV": 1.64, "percent_on_the_guest": 69}, "lowest_empty_orbital": {"eV": 2.23, "percent_on_the_guest": 69}}, "+2": {"is_settled": false, "nearest_atoms_Å": {"O": [2.24, 2.24, 2.24, 2.24, 2.24, 2.24], "F": [2.29, 2.29], "Y": [2.79, 2.79, 2.79, 2.79]}, "largest_move_of_a_host_atom_Å": 0.19, "the_cell's_moment_μB": 0, "highest_filled_orbital": {"eV": 1.77, "percent_on_the_guest": 68}, "lowest_empty_orbital": {"eV": 4.45, "percent_on_the_guest": 80}}, "+1": {"is_settled": false, "nearest_atoms_Å": {"O": [2.25, 2.25, 2.25, 2.25, 2.25, 2.25], "F": [2.65, 2.65], "Y": [2.76, 2.76, 2.77, 2.77]}, "largest_move_of_a_host_atom_Å": 0.19, "the_cell's_moment_μB": 1, "moment_on_the_guest_μB": 0.86, "highest_filled_orbital": {"eV": 3.09, "percent_on_the_guest": 79}, "lowest_empty_orbital": {"eV": 5.18, "percent_on_the_guest": 72}}, "0": {"is_settled": false, "nearest_atoms_Å": {"O": [2.27, 2.27, 2.27, 2.27, 2.28, 2.28], "Y": [2.72, 2.72, 2.72, 2.73, 2.73, 2.73]}, "largest_move_of_a_host_atom_Å": 0.33, "the_cell's_moment_μB": 0, "highest_filled_orbital": {"eV": 4.36, "percent_on_the_guest": 72}, "lowest_empty_orbital": {"eV": 5.56, "percent_on_the_guest": 1}}}}, "HSE06": {"moments_and_shares": "Hirshfeld's and Voronoi's, in our DFT code", "by_charge": {"+6": {"is_settled": false, "largest_move_of_a_host_atom_Å": 0.62, "the_cell's_moment_μB": 0, "highest_filled_orbital": {"eV": -0.25, "percent_on_the_guest": 0}, "lowest_empty_orbital": {"eV": 3.12, "percent_on_the_guest": 53}}, "+5": {"is_settled": false, "nearest_atoms_Å": {"O": [2.02, 2.02, 2.03, 2.03]}, "largest_move_of_a_host_atom_Å": 0.64, "the_cell's_moment_μB": 1, "moment_on_the_guest_μB": 0.72, "highest_filled_orbital": {"eV": 1.12, "percent_on_the_guest": 53}, "lowest_empty_orbital": {"eV": 3.39, "percent_on_the_guest": 52}}, "+4": {"is_settled": false, "nearest_atoms_Å": {"O": [2.05, 2.05, 2.08, 2.08, 2.1, 2.1], "F": [2.13]}, "largest_move_of_a_host_atom_Å": 0.43, "the_cell's_moment_μB": 2, "moment_on_the_guest_μB": 1.38, "highest_filled_orbital": {"eV": 1.01, "percent_on_the_guest": 49}, "lowest_empty_orbital": {"eV": 3.92, "percent_on_the_guest": 52}}, "+3": {"is_settled": false, "nearest_atoms_Å": {"O": [2.18, 2.18, 2.18, 2.18, 2.18, 2.18], "F": [2.26, 2.26]}, "largest_move_of_a_host_atom_Å": 0.27, "the_cell's_moment_μB": 1, "moment_on_the_guest_μB": 0.72, "highest_filled_orbital": {"eV": 1.81, "percent_on_the_guest": 58}, "lowest_empty_orbital": {"eV": 3.59, "percent_on_the_guest": 55}}, "+2": {"is_settled": false, "nearest_atoms_Å": {"O": [2.23, 2.23, 2.23, 2.23, 2.23, 2.23], "F": [2.28, 2.28]}, "largest_move_of_a_host_atom_Å": 0.19, "the_cell's_moment_μB": 0, "highest_filled_orbital": {"eV": 2.06, "percent_on_the_guest": 60}, "lowest_empty_orbital": {"eV": 6.09, "percent_on_the_guest": 67}}, "+1": {"is_settled": false, "nearest_atoms_Å": {"O": [2.24, 2.24, 2.24, 2.24, 2.24, 2.24], "F": [2.64, 2.65], "Y": [2.76, 2.76, 2.77, 2.77]}, "largest_move_of_a_host_atom_Å": 0.19, "the_cell's_moment_μB": 1, "moment_on_the_guest_μB": 0.79, "highest_filled_orbital": {"eV": 3.37, "percent_on_the_guest": 69}, "lowest_empty_orbital": {"eV": 6.61, "percent_on_the_guest": 31}}, "0": {"is_settled": false, "nearest_atoms_Å": {"O": [2.26, 2.26, 2.26, 2.27, 2.27, 2.27], "Y": [2.71, 2.72, 2.72, 2.72, 2.72, 2.73]}, "largest_move_of_a_host_atom_Å": 0.34, "the_cell's_moment_μB": 0, "highest_filled_orbital": {"eV": 4.69, "percent_on_the_guest": 63}, "lowest_empty_orbital": {"eV": 6.69, "percent_on_the_guest": 0}}}}, "DD-RSH-CAM": {"moments_and_shares": "Hirshfeld's and Voronoi's, in our DFT code", "by_charge": {"+6": {"is_settled": false, "nearest_atoms_Å": {"O": [1.89, 1.89]}, "largest_move_of_a_host_atom_Å": 0.66, "the_cell's_moment_μB": 0, "highest_filled_orbital": {"eV": -0.25, "percent_on_the_guest": 0}, "lowest_empty_orbital": {"eV": 5.2, "percent_on_the_guest": 53}}, "+5": {"is_settled": false, "nearest_atoms_Å": {"O": [1.86, 1.86, 2.0, 2.0, 2.01, 2.01]}, "largest_move_of_a_host_atom_Å": 0.69, "the_cell's_moment_μB": 1, "moment_on_the_guest_μB": 0.76, "highest_filled_orbital": {"eV": 1.09, "percent_on_the_guest": 52}, "lowest_empty_orbital": {"eV": 5.47, "percent_on_the_guest": 52}}, "+4": {"is_settled": false, "nearest_atoms_Å": {"O": [2.03, 2.04, 2.06, 2.08, 2.1, 2.1], "F": [2.11]}, "largest_move_of_a_host_atom_Å": 0.46, "the_cell's_moment_μB": 2, "moment_on_the_guest_μB": 1.45, "highest_filled_orbital": {"eV": 0.92, "percent_on_the_guest": 49}, "lowest_empty_orbital": {"eV": 6.04, "percent_on_the_guest": 49}}, "+3": {"is_settled": false, "nearest_atoms_Å": {"O": [2.17, 2.17, 2.17, 2.17, 2.17, 2.17], "F": [2.25, 2.25]}, "largest_move_of_a_host_atom_Å": 0.26, "the_cell's_moment_μB": 1, "moment_on_the_guest_μB": 0.76, "highest_filled_orbital": {"eV": 2.03, "percent_on_the_guest": 60}, "lowest_empty_orbital": {"eV": 5.69, "percent_on_the_guest": 54}}, "+2": {"is_settled": false, "nearest_atoms_Å": {"O": [2.23, 2.23, 2.23, 2.23, 2.23, 2.23], "F": [2.27, 2.27]}, "largest_move_of_a_host_atom_Å": 0.19, "the_cell's_moment_μB": 0, "highest_filled_orbital": {"eV": 2.28, "percent_on_the_guest": 62}, "lowest_empty_orbital": {"eV": 8.5, "percent_on_the_guest": 64}}, "+1": {"is_settled": false, "nearest_atoms_Å": {"O": [2.24, 2.24, 2.24, 2.24, 2.24, 2.24], "F": [2.64, 2.65], "Y": [2.75, 2.76, 2.76, 2.76]}, "largest_move_of_a_host_atom_Å": 0.19, "the_cell's_moment_μB": 1, "moment_on_the_guest_μB": 0.81, "highest_filled_orbital": {"eV": 3.5, "percent_on_the_guest": 71}, "lowest_empty_orbital": {"eV": 8.54, "percent_on_the_guest": 1}}, "0": {"is_settled": false, "nearest_atoms_Å": {"O": [2.26, 2.27, 2.27, 2.27, 2.27, 2.27], "Y": [2.7, 2.71, 2.71, 2.72, 2.72, 2.72]}, "largest_move_of_a_host_atom_Å": 0.35, "the_cell's_moment_μB": 0, "highest_filled_orbital": {"eV": 5.16, "percent_on_the_guest": 65}, "lowest_empty_orbital": {"eV": 8.59, "percent_on_the_guest": 0}}}}}, "structure": {"host": {"relaxed_in": "r²SCAN", "relaxed_by": "our DFT code", "cell": {"a": 3.796, "c": 18.899}, "sites": [["Y", "6c", 0, 0, 0.2415], ["O", "6c", 0, 0, 0.1213], ["F", "6c", 0, 0, 0.3695]], "starting_structure": "a measured one from the Crystallography Open Database"}, "defect_in_r²SCAN": {"supercell_vectors_Å": [[7.592, -6.575, 0.0], [-7.592, -2.192, 6.3], [-1.898, -7.671, -6.3]], "the_16_nearest_atoms_from_the_guest_by_charge_Å": {"+6, not settled": [["O", -0.02, -1.63, -1.02], ["O", 0.02, 1.64, 1.01], ["O", 1.47, -0.86, 0.89], ["O", -1.44, -0.85, 0.96], ["O", 1.43, 0.86, -0.97], ["O", -1.47, 0.87, -0.91], ["F", 0.1, -0.13, 2.83], ["F", -0.07, 0.12, -2.85], ["Y", -2.07, 1.21, 1.78], ["Y", 2.05, -1.17, -1.83], ["Y", 2.07, 1.17, 1.85], ["Y", -2.07, -1.14, -1.88], ["Y", 0.01, -2.37, 1.9], ["Y", -0.02, 2.37, -1.91], ["O", 0.0, -4.2, 0.8], ["O", -0.01, 4.21, -0.81]], "+5, not settled": [["O", -0.02, -1.6, -1.03], ["O", 0.01, 1.6, 1.02], ["O", -1.57, -0.91, 0.93], ["O", 1.57, 0.91, -0.93], ["O", 1.61, -0.92, 0.86], ["O", -1.61, 0.92, -0.87], ["F", 0.12, -0.18, 2.8], ["F", -0.09, 0.18, -2.81], ["Y", 0.01, -2.32, 1.83], ["Y", -2.12, 1.17, 1.71], ["Y", -0.01, 2.32, -1.84], ["Y", 2.11, -1.15, -1.73], ["Y", 2.11, 1.13, 1.76], ["Y", -2.11, -1.12, -1.78], ["O", 0.0, -4.21, 0.76], ["O", 0.0, 4.21, -0.77]], "+4, not settled": [["O", 0.0, -1.77, -1.05], ["O", -1.55, 0.89, -1.03], ["O", 1.58, 0.92, -1.03], ["O", -1.71, -1.0, 0.69], ["O", 1.73, -1.0, 0.69], ["O", 0.0, 2.01, 0.65], ["F", 0.0, 0.03, 2.16], ["Y", 2.11, 1.24, 1.36], ["Y", -2.11, 1.26, 1.35], ["Y", -0.01, -2.44, 1.4], ["F", 0.01, 0.03, -2.95], ["Y", 2.0, -1.12, -1.93], ["Y", -2.0, -1.14, -1.93], ["Y", 0.0, 2.33, -1.9], ["F", -1.93, 1.09, 3.59], ["F", 1.91, 1.13, 3.6]], "+3, not settled": [["O", 1.77, 1.02, -0.79], ["O", -1.77, 1.0, -0.81], ["O", -1.77, -1.02, 0.78], ["O", 1.77, -1.0, 0.81], ["O", -0.01, -2.04, -0.8], ["O", 0.01, 2.04, 0.8], ["F", 0.0, 0.01, 2.27], ["F", 0.0, -0.01, -2.27], ["Y", -0.01, -2.35, 1.56], ["Y", 0.01, 2.35, -1.56], ["Y", -2.05, 1.18, 1.55], ["Y", 2.05, -1.18, -1.55], ["Y", 2.07, 1.21, 1.58], ["Y", -2.07, -1.21, -1.58], ["F", 0.0, -2.16, 3.85], ["F", 0.0, 2.16, -3.85]], "+2, not settled": [["O", 1.81, 1.05, -0.81], ["O", -1.81, -1.04, 0.81], ["O", 1.81, -1.04, 0.82], ["O", -1.81, 1.04, -0.82], ["O", 0.0, -2.09, -0.81], ["O", 0.0, 2.09, 0.81], ["F", -0.01, 0.01, 2.29], ["F", 0.0, -0.01, -2.29], ["Y", 2.01, 1.18, 1.53], ["Y", 0.0, -2.34, 1.53], ["Y", 2.02, -1.17, -1.53], ["Y", -2.02, -1.18, -1.54], ["Y", -2.03, 1.17, 1.53], ["Y", 0.0, 2.34, -1.53], ["F", 0.0, -2.15, 3.84], ["F", 0.0, 2.15, -3.84]], "+1, not settled": [["O", 1.8, 1.04, -0.85], ["O", 0.0, 2.08, 0.85], ["O", -1.8, -1.04, 0.85], ["O", 0.0, -2.08, -0.85], ["O", -1.8, 1.04, -0.86], ["O", 1.8, -1.04, 0.85], ["F", 0.0, 0.02, 2.65], ["F", 0.0, -0.01, -2.65], ["Y", 1.97, 1.15, 1.56], ["Y", 0.0, -2.29, 1.55], ["Y", 0.0, 2.29, -1.55], ["Y", -1.98, 1.15, 1.55], ["Y", -1.98, -1.15, -1.56], ["Y", 1.98, -1.15, -1.56], ["O", 0.0, -4.39, 0.84], ["O", 0.0, 4.39, -0.84]], "0, not settled": [["O", 0.01, -2.11, -0.85], ["O", 1.83, 1.06, -0.84], ["O", -0.01, 2.11, 0.86], ["O", -1.82, -1.06, 0.86], ["O", -1.83, 1.05, -0.85], ["O", 1.83, -1.05, 0.86], ["Y", 0.0, 2.23, -1.56], ["Y", -1.92, -1.12, -1.57], ["Y", 0.0, -2.23, 1.57], ["Y", 1.93, -1.11, -1.57], ["Y", 1.92, 1.12, 1.58], ["Y", -1.94, 1.12, 1.57], ["F", 0.01, -0.02, -2.79], ["F", 0.0, 0.04, 2.8], ["O", -0.01, 4.38, -0.85], ["O", 0.01, -4.38, 0.85]]}}}, "notes": {"on all the methods": ["Charges from +6 to 0 were calculated, in a supercell of 66 atoms whose images lie 10.0 Å apart. There, at one mean-value k-point, away from Γ, VASP relaxed 119 defect structures with PBEsol, and then, with r²SCAN, the best at each charge that the defect held. A relaxation stops, often at its first step in the second functional, once it is predicted to gain under 4 meV more in the first or 8 meV in the second (16 after its first step), and that gain is counted. One that runs out of steps may have up to 50 meV left. The size correction (after Kumagai and Oba) uses a static permittivity of 11.8 to 12.6 by axis. Of the structures in PBEsol, 84 began from random places, at charges of +6, +5, +4, +3, +2, +1 and 0. Where PBEsol left other forms near the best there, the lowest few were relaxed in r²SCAN too. Last, 14 in PBEsol began from the best structure of a nearby charge. That stage found no clearly lower state that is counted. Since the first supercell's size can decide between close structures, two more of them, at a charge of +6, were relaxed in r²SCAN in a larger one too. Of those, one gave no usable energy. No clearly lower state came of that.", "Only its likeliest places and some random ones were calculated, so a lower one may have been missed.", "A guest that takes a host atom's site, and leaves that atom between the others, can count as this defect too, but the search often misses such forms. The values aren't compared with those of the two as separate defects, which may cost less.", "Only the nearest neighbours are listed, so longer bonds may be left out.", "Every value leaves out spin–orbit coupling, which in r²SCAN hardly changes the host's gap.", "The host was relaxed with its symmetry kept. On a coarser k-mesh that both codes took, VASP's gap with the supercell's PAW files differs from our DFT code's in HSE06 by −0.002 eV (+0.0%), and in DD-RSH-CAM by +0.013 eV (+0.2%).", "DD-RSH-CAM's share of exact exchange comes from the electronic permittivity in r²SCAN, and wasn't made self-consistent. Fitted to the screening in the random-phase approximation on r²SCAN's bands, its inverse range is 1.47 Å⁻¹.", "The search can still miss a lower structure. In 91 settled defects of a random sample, twelve further random starting structures at each charge that they held lowered the least energy at some Fermi level by over 0.1 eV in 11, in r²SCAN's first supercell. The median of those falls was 0.4 eV (17% of the gap), and the largest 1.9 eV. Counting unstable charges too, 27 of 424 states fell by over 0.1 eV. This record's values include no such further random structures.", "To scale any error here, 0.1 eV is 1.5% of this crystal's gap in HSE06. The tests and other runs of ours that the methods' notes cite mostly used earlier builds of the programs."], "on r²SCAN": ["Aligned by the mean electrostatic potential, HSE06's valence-band top lies 0.74 eV below r²SCAN's, and its conduction-band bottom 0.39 eV above r²SCAN's, whose gap is 5.50 eV with the supercell's settings. Unless it is said below, a deep level stays put while those edges move, so its depth changes by that edge's shift.", "With r²SCAN, VASP also relaxed the states that are stable or nearly so in a larger supercell, of 132 atoms whose images lie 12.8 Å apart, and corrected them likewise. That changed their energies by −0.90 eV at +6, −0.51 eV at +5, −0.35 eV at +4, −0.27 eV at +3, −0.12 eV at +2, 0.00 eV at +1 and +0.03 eV at 0. The results include those changes, while the structures and the relaxation that follows a capture are the first cell's. Any other charge takes the change of the nearest one that was repeated. Counting from the valence-band top, the first cell alone gave (+6/+5) at 0.41 eV; (+5/+4) at 0.72 eV; (+4/+3) at 1.81 eV; (+3/+2) at 2.06 eV; (+2/+1) at 3.89 eV; (+1/0) at 5.40 eV. Not all of that is settled. A still larger cell might move (+6/+5), (+5/+4), (+3/+2), (+2/+1) and the formation energy by up to as much again, either way.", "At a charge of +4, with two unpaired electrons and 80% of the atoms' spin on one Mo, it has 6 O at 2.06 to 2.12 Å and 1 F at 2.16 Å. At a charge of +3, with one unpaired electron and 82% of the atoms' spin on one Mo, it has 6 O at 2.19 Å and 2 F at 2.27 Å. At a charge of +5, with one unpaired electron and 78% of the atoms' spin on one Mo, it has 6 O at 1.90 to 2.05 Å. At a charge of +2, it has 6 O at 2.24 Å and 2 F at 2.29 Å. At a charge of +6, it has 6 O at 1.93 Å.", "Of that relaxation, 0.43 eV is the correction for the cell's size, mostly for the ions' polarisation beyond it. The motion and its forces are only those within the cell. By the forces that set off that motion, the phonons' mean energy is 48 meV, and so the Huang–Rhys factor is 26. That makes the band 0.57 eV wide at half its height in the cold, and 0.67 eV at 300 K. The two states' parabolas cross 1.6 eV up, which is the classical barrier to capture without light. Any error in HSE06's gap passes into these energies. Stiff modes rule the phonons' mean energy, so the Huang–Rhys factor is a lower bound. This isn't the light of a transition within Mo's own d or f shells, which wasn't calculated. The hole is taken from its band's edge, though by this method it first traps itself in this crystal, by 0.97 eV, which would lower the zero-phonon line by as much. In our tests of an earlier version of this method in GaN, emission peaks were 0.15 to 0.9 eV too low, or 4 to 26% of its gap.", "Where Mo has a partly filled d or f shell, its levels are less sure, since r²SCAN misplaces such a shell. At a charge of +6 the search's last stage found a form 1.9 eV lower in PBEsol. It isn't counted, since it moved atoms too far out for this cell, may have distorted the crystal as a whole, or didn't settle in r²SCAN, so such a state isn't ruled out, and the energy and levels at that charge may be off by as much. No run was made at a negative charge, since the search stops where PBEsol shows no level of the defect's own for more electrons, so such a state isn't ruled out. At a charge of +6 the correction for the cell's size is 8.0 eV. It takes the charge as a point, and hasn't been tested here at so high a charge, so what rests on that state is less sure than usual.", "At a charge of +6 a lower form was found that couldn't be counted, so its energy and levels aren't settled. A form at a charge of +6, which couldn't be counted, may leave +5 unstable, so the energy and levels at +5 aren't settled.", "These numbers aren't settled, and are only for information. The charges that came out stable are +6, +5, +4, +3, +2, +1 and 0. With the Fermi level at the valence-band top, the formation energy came out at −8.14 eV at a charge of +6 and −7.34 eV at +5. Counted from the valence-band top, the runs put the level (+6/+5) at 0.80 eV and the level (+5/+4) at 0.89 eV.", "With the Fermi level less than 1.61 eV above the valence-band top its energy is below zero, so it would form until it had pushed the Fermi level back.", "The size correction reaches 8.0 eV in the first supercell, so the energy at a charge of +6, +5, +4 and +3 is less sure. Its structure at a charge of +1 and 0 isn't described here, and may differ by bonds that are broken or made. HSE06 often makes so wide a gap too narrow, by a few tenths of an eV or, in the widest, by over 2 eV, so levels may lie further from one edge or both than is given, and one just inside the true gap may be missed. The edges' error also passes into the formation energies of charged states, and of those with a shallow or localised carrier.", "The chemical potentials rest on energies at 0 K in r²SCAN, by our DFT code, of the elements, the host and any competing phases, each relaxed within its symmetry and searched for lower magnetic states in small cells. Those phases were picked from lists of known and predicted crystals by earlier calculations and learned potentials' estimates, so one may have been missed. Unmeasured cells that seem to be only the host with a little of the guest weren't counted."], "on HSE06": ["Our DFT code then relaxed the perfect cell and seven of the defect's structures in HSE06, on the same lattice. The perfect cell's atoms moved by up to 0.01 Å, which gained 0.02 eV, and the defect's structures were given the same moves beforehand. The valence-band top and the gap of 6.64 eV are HSE06's by our DFT code for the crystal's own cell, whose atoms were relaxed likewise, but on a k-mesh and with its symmetry kept. That hardly changed the gap.", "The study in r²SCAN has these doubts. At a charge of +6 a lower form was found that couldn't be counted, so its energy and levels aren't settled. A form at a charge of +6, which couldn't be counted, may leave +5 unstable, so the energy and levels at +5 aren't settled. The hybrid started only from its structures, so a level beside a charge of +6 and +5 isn't settled here either.", "At each structure's end our DFT code searched for a lower electronic state, with the net spin free. The atoms were held in that search, so it can miss a state that is lower only once they have moved. For the states that count it found none more than 0.03 eV lower.", "With r²SCAN, VASP also relaxed the states that are stable or nearly so in a larger supercell, of 132 atoms whose images lie 12.8 Å apart, and corrected them likewise. That changed their energies by −0.90 eV at +6, −0.51 eV at +5, −0.35 eV at +4, −0.27 eV at +3, −0.12 eV at +2, 0.00 eV at +1 and +0.03 eV at 0. HSE06 wasn't run in that cell, and its energies at those charges are given the same changes. A still larger cell might move a level by up to as much again, either way. Any other charge takes the change of the nearest one that was repeated.", "No negative state was found to be stable in the gap.", "Not all of that study's levels are settled.", "At a charge of +4, with two unpaired electrons and 69% of the atoms' spin on one Mo, it has 6 O at 2.05 to 2.10 Å and 1 F at 2.13 Å. At a charge of +3, with one unpaired electron and 73% of the atoms' spin on one Mo, it has 6 O at 2.18 Å and 2 F at 2.26 Å. At a charge of +2, it has 6 O at 2.23 Å and 2 F at 2.28 Å.", "The defect's own relaxation in HSE06 gained 0.08 eV at +6, 0.06 eV at +5, 0.03 eV at +4, 0.01 eV at +3, 0.01 eV at +2, 0.00 eV at +1 and 0.01 eV at 0.", "At a charge of +1 the defect can capture a hole from the valence-band top, which frees 4.15 eV. The atoms then move, by 2.9 amu^½ Å in mass-weighted distance, and give 1.24 eV to phonons, so the emission peaks at 2.90 eV. Of that relaxation, 0.48 eV is the correction for the cell's size, mostly for the ions' polarisation beyond it. The motion and its forces are only those within the cell. By the forces that set off that motion, the phonons' mean energy is 48 meV, and so the Huang–Rhys factor is 26. That makes the band 0.58 eV wide at half its height in the cold, and 0.67 eV at 300 K. The two states' parabolas cross 1.7 eV up, which is the classical barrier to capture without light. Any error in HSE06's gap passes into these energies. Stiff modes rule the phonons' mean energy, so the Huang–Rhys factor is a lower bound. This isn't the light of a transition within Mo's own d or f shells, which wasn't calculated. This hybrid's light, as it's calculated here, wasn't checked against measurement.", "Where Mo has a partly filled d or f shell, its levels are less sure, since its starting structures and spins come from semilocal functionals, and a hybrid too can misplace such a shell. At a charge of +6 the search's last stage found a form 1.9 eV lower in PBEsol. It isn't counted, since it moved atoms too far out for this cell, may have distorted the crystal as a whole, or didn't settle in r²SCAN, so such a state isn't ruled out, and the energy and levels at that charge may be off by as much. No run was made at a negative charge, since the search stops where PBEsol shows no level of the defect's own for more electrons, so such a state isn't ruled out. At a charge of +6 the correction for the cell's size is 6.2 eV. It takes the charge as a point, and hasn't been tested here at so high a charge, so what rests on that state is less sure than usual.", "HSE06 often makes so wide a gap too narrow, by a few tenths of an eV or, in the widest, by over 2 eV, so levels may lie further from one edge or both than is given, and one just inside the true gap may be missed."], "on DD-RSH-CAM": ["Our DFT code then relaxed the perfect cell and seven of the defect's structures in DD-RSH-CAM, on the same lattice. The perfect cell's atoms moved by up to 0.01 Å, which gained 0.02 eV, and the defect's structures were given the same moves beforehand. The valence-band top and the gap of 8.52 eV are DD-RSH-CAM's by our DFT code for the crystal's own cell, whose atoms were relaxed likewise, but on a k-mesh and with its symmetry kept. That hardly changed the gap. DD-RSH-CAM's share of exact exchange falls from 100% at short range to 31% at long range, which is the inverse of the crystal's electronic permittivity, and is half way between at 0.3 Å.", "The study in r²SCAN has these doubts. At a charge of +6 a lower form was found that couldn't be counted, so its energy and levels aren't settled. A form at a charge of +6, which couldn't be counted, may leave +5 unstable, so the energy and levels at +5 aren't settled. The hybrid started only from its structures, so a level beside a charge of +6 and +5 isn't settled here either.", "At each structure's end our DFT code searched for a lower electronic state, with the net spin free. The atoms were held in that search, so it can miss a state that is lower only once they have moved. For the states that count it found none more than 0.03 eV lower.", "With r²SCAN, VASP also relaxed the states that are stable or nearly so in a larger supercell, of 132 atoms whose images lie 12.8 Å apart, and corrected them likewise. That changed their energies by −0.90 eV at +6, −0.51 eV at +5, −0.35 eV at +4, −0.27 eV at +3, −0.12 eV at +2, 0.00 eV at +1 and +0.03 eV at 0. DD-RSH-CAM wasn't run in that cell, and its energies at those charges are given the same changes. A still larger cell might move a level by up to as much again, either way. Any other charge takes the change of the nearest one that was repeated.", "As the Fermi level rises through the gap, the defect's charge seems to go from +6 to +5, then +4, then +3, then +2, then +1, then 0. (+6/+5) isn't settled, and came out 1.69 eV above the valence-band top and 6.83 eV below the conduction-band bottom. (+5/+4) isn't settled, and came out 2.25 eV above the valence-band top and 6.28 eV below the conduction-band bottom. (+4/+3) lies 3.20 eV above the valence-band top and 5.33 eV below the conduction-band bottom. (+3/+2) lies 3.45 eV above the valence-band top and 5.07 eV below the conduction-band bottom. (+2/+1) lies 5.39 eV above the valence-band top and 3.14 eV below the conduction-band bottom. (+1/0) lies 6.91 eV above the valence-band top and 1.61 eV below the conduction-band bottom. No negative state was found to be stable in the gap.", "That puts (+6/+5) 5.84 eV, (+5/+4) 5.75 eV, (+4/+3) 4.75 eV, (+3/+2) 4.43 eV, (+2/+1) 2.63 eV and (+1/0) 1.20 eV below HSE06's conduction-band bottom. Not all of that study's levels are settled.", "At a charge of +4, with two unpaired electrons and 73% of the atoms' spin on one Mo, it has 6 O at 2.03 to 2.10 Å and 1 F at 2.11 Å. At a charge of +5, with one unpaired electron and 70% of the atoms' spin on one Mo, it has 6 O at 1.86 to 2.01 Å. At a charge of +3, with one unpaired electron and 76% of the atoms' spin on one Mo, it has 6 O at 2.17 Å and 2 F at 2.25 Å. At a charge of +2, it has 6 O at 2.23 Å and 2 F at 2.27 Å.", "The defect's own relaxation in DD-RSH-CAM gained 0.29 eV at +6, 0.21 eV at +5, 0.10 eV at +4, 0.04 eV at +3, 0.02 eV at +2, 0.01 eV at +1 and 0.03 eV at 0.", "At a charge of +3 the defect can capture an electron from the conduction-band bottom, which frees 5.07 eV. The atoms then move, by 1.5 amu^½ Å in mass-weighted distance, and give 1.04 eV to phonons, so the emission peaks at 4.03 eV. Of that relaxation, 0.49 eV is the correction for the cell's size, mostly for the ions' polarisation beyond it. The motion and its forces are only those within the cell. By the forces that set off that motion, the phonons' mean energy is 63 meV, and so the Huang–Rhys factor is 16. That makes the band 0.60 eV wide at half its height in the cold, and 0.66 eV at 300 K. The two states' parabolas cross 3.9 eV up, which is the classical barrier to capture without light. Any error in DD-RSH-CAM's gap passes into these energies. Stiff modes rule the phonons' mean energy, so the Huang–Rhys factor is a lower bound. This isn't the light of a transition within Mo's own d or f shells, which wasn't calculated. This hybrid's light, as it's calculated here, wasn't checked against measurement.", "Where Mo has a partly filled d or f shell, its levels are less sure, since its starting structures and spins come from semilocal functionals, and a hybrid too can misplace such a shell. At a charge of +6 the search's last stage found a form 1.9 eV lower in PBEsol. It isn't counted, since it moved atoms too far out for this cell, may have distorted the crystal as a whole, or didn't settle in r²SCAN, so such a state isn't ruled out, and the energy and levels at that charge may be off by as much. No run was made at a negative charge, since the search stops where PBEsol shows no level of the defect's own for more electrons, so such a state isn't ruled out. At a charge of +6 the correction for the cell's size is 6.3 eV. It takes the charge as a point, and hasn't been tested here at so high a charge, so what rests on that state is less sure than usual.", "In our tests on oxides of Zn, Cd or main-group metals, DD-RSH-CAM's gap was usually wider than the measured one, in nine of them by 0.7 eV on average. So this gap may be too wide, and levels may lie nearer one edge or both than is given."]}, "run_times": ["HSE06 single point, with a search for lower states, in our DFT code, 2 runs (66 to 67 atoms): 251 to 422 s each on 8 vCPUs (AMD EPYC, Intel Xeon).", "HSE06 relaxation, with a search for lower states, in our DFT code, 8 runs (66 to 67 atoms): 174 to 2,849 s each on 8 vCPUs (AMD EPYC, Intel Xeon).", "HSE06 band edges of the host in our DFT code (6 atoms): 12 s on 16 vCPUs (AMD EPYC).", "HSE06 relaxation of the host's own cell in our DFT code (6 atoms): 43 s on 8 vCPUs (AMD EPYC).", "HSE06 band edges of the host in our DFT code (6 atoms): 22 s on 8 vCPUs (AMD EPYC).", "DD-RSH-CAM single point, with a search for lower states, in our DFT code, 2 runs (66 to 67 atoms): 179 to 415 s each on 8 vCPUs (AMD EPYC).", "DD-RSH-CAM relaxation, with a search for lower states, in our DFT code, 8 runs (66 to 67 atoms): 368 to 2,295 s each on 8 vCPUs (AMD EPYC, Intel Xeon).", "DD-RSH-CAM band edges of the host in our DFT code (6 atoms): 27 s on 16 vCPUs (AMD EPYC).", "DD-RSH-CAM relaxation of the host's own cell in our DFT code (6 atoms): 59 s on 8 vCPUs (AMD EPYC).", "DD-RSH-CAM band edges of the host in our DFT code (6 atoms): 104 s on 8 vCPUs (Intel Xeon).", "HSE06 single point of a reference in our DFT code (1 atoms): 21 s on 8 vCPUs (AMD EPYC).", "r²SCAN single point, with a search for lower states, in our DFT code, 8 runs (66 to 67 atoms): 31 to 229 s each on 8 vCPUs (AMD EPYC, Intel Xeon).", "r²SCAN single point of a reference in our DFT code (1 atoms): 4 s on 8 vCPUs (AMD EPYC).", "G₀W₀ of the host in our DFT code (6 atoms): 42 s on 16 vCPUs (AMD EPYC).", "G₀W₀ of a doped supercell in our DFT code, 3 runs (67 atoms): 45 to 50 s each on 16 vCPUs (AMD EPYC)."]}